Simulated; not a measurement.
{"formula": "EuSnBr4", "space_group": "R-3m", "property": "Bader charges", "method": {"name": "r²SCAN+rVV10, with Bader's analysis of the density", "program": "our DFT code", "known_error": "In our tests on over 100 crystals, our DFT code's and VASP's mean charges of an element differed by 0.01 e in the median, and by about 0.3 e at most, in perchlorates, where our DFT code's match a calculation with all the electrons."}, "notes": ["Sites are numbered by element in the order of the structure's list, and are given only where an element's atoms differ by 0.05 e or more.", "A Bader charge is not an oxidation state: in a salt it's usually smaller, and in an alloy it also counts how the atoms share the space.", "Our own script averages the atoms' charges, and gives any maximum of the density on a bond between two like atoms of a non-metal or metalloid to those atoms.", "Electrons between the atoms, as in an electride, count as an atom's unless the density has a maximum there.", "The values leave out spin–orbit coupling.", "The remaining notes are on the crystal's structure and ground state.", "r²SCAN can make the volume of a compound of divalent Eu 5% too small."], "caution": "The crystal's structure or ground state is in some doubt; see the notes after the results.", "values": {"mean_charges_e": {"Eu": 1.53, "Sn": 1.19, "Br": -0.68}, "charges_of_unlike_sites_e": {"Br1": -0.6, "Br2": -0.76, "Br3": -0.6, "Br4": -0.76}, "mean_basin_volumes_Å3": {"Eu": 21.0, "Sn": 24.1, "Br": 40.1}}, "structure": {"cell": {"a": 4.389, "c": 74.57}, "sites": [["Eu", "6c", 0, 0, 0.0835], ["Sn", "3a", 0, 0, 0], ["Sn", "3b", 0, 0, 0.5], ["Br", "6c", 0, 0, 0.1883], ["Br", "6c", 0, 0, 0.2715], ["Br", "6c", 0, 0, 0.355], ["Br", "6c", 0, 0, 0.4385]], "relaxed_in": "r²SCAN+rVV10", "starting_structure": "a calculated one, made by putting other elements into a structure from the Materials Project or the Crystallography Open Database and relaxing it with the learned potential PET-OMat"}, "ground_state": {"method": "r²SCAN+rVV10", "program": "our DFT code", "energy_above_hull_meV_per_atom": 60, "magnetic_order": "ferromagnetic", "kind_of_order_is_decided_in_this_method": false}, "notes_on_the_results": {"notes": ["The remaining notes are on the crystal's structure and ground state.", "Another structure of this formula, one from Alexandria in space group P2/m, lies 5 meV per atom below the crystal.", "The magnetic order is undecided, since the lowest states are too close to rank with confidence.", "r²SCAN puts europium's filled 4f states too high, which often closes a gap, and then makes its magnetic order unreliable. In that functional the crystal's electrons nearly fill whole bands, so the real one may well be a semiconductor.", "Spin–orbit coupling takes the ground state's density of states at the Fermi level from 0.17 to 0.83 per eV per atom. So large a change may come from a sharp peak, and is then unreliable.", "r²SCAN+rVV10 can choose the wrong magnetic order in a metal."]}, "run_times": {"this_property": ["Our DFT code, r²SCAN+rVV10 single point with Bader charges (12 atoms, 242 k-points, spin-polarised): 42 s on 16 vCPUs (AMD EPYC)."]}}